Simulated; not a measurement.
{"material": "amorphous Si₀.₆Hf₀.₄O₂ on Ge", "family": "amorphous insulators on silicon, germanium and other cubic channels", "design": {"channel": "Ge", "host": "Si", "guest": "Hf", "share": 0.4, "nitrogen": 0}, "what": "one periodic stack of amorphous Si₀.₆Hf₀.₄O₂ and Ge(001), with two interfaces", "formula": "Hf18Ge88O106Si27", "method": "A stack is periodic, with two abrupt interfaces on Ge(001), and has no native oxide, interlayer, hydrogen or fixed charge. The insulator has just enough extra anions to take the electrons of the faces' cut bonds. The insulator was melted and quenched between the faces by the learned potential PET-MAD, with every mass set to 25 u, under restraints that keep the channel whole, its back bonds free of anions, the anions apart and the film unpolarised. Then r²SCAN relaxed it for up to about eight steps at one k-point, with the channel's inner planes held, and lined up the two sides by the potentials at their atoms. The insulator's edges are medians over 6 cells of the glass alone, which PET-MAD quenched and r²SCAN relaxed. They are from PBE0 with 1/ε∞ of exact exchange, in one snapshot of PET-MAD's zero-point and 300 K vibrations. The channel's edges are HSE06's at r²SCAN's lattice, with the valence edge raised as spin–orbit coupling raises r²SCAN's. The code is our DFT code, but for the channel's lattice and spin–orbit shift and the glass's ε∞, which are VASP's.", "check_against_measurements": {"summary": "This method failed its check, against internal photoemission from one group on 12 channels and photoemission from seven groups on silicon. Between channels, a change in the insulator's conduction edge over the channel's valence edge was 0.68 eV off (root mean square), where 0.5 was allowed and predicting no change gives 0.70. A change of insulator was 0.69 eV off for electrons, against 0.64, and 0.87 for holes, against 0.92. Without silica, both were about twice as far off as predicting no change. Against internal photoemission, the conduction edges of insulators other than silica lay 0.5 eV too low on silicon, on average, and 0.5 eV too high on germanium. Barriers for holes were 0.7 eV too high on average, and Al₂O₃'s and HfO₂'s on silicon 0.9 to 2.3 eV too high. Nine of the alloy channels weren't compared, SiGe among them. The channel's gap, which the barrier for electrons subtracts, is unchecked, as are the density, the permittivity and the bonds.", "properties": {}}, "caveats": ["The potential feels no long-range field, and it sets where the ions near the interface end up, and so the interface's dipole. Melting eight pairs again in r²SCAN moved their mean barriers by up to 0.7 eV, and the standard errors leave that out.", "A stack has a gap if r²SCAN gives it over 0.3 eV at its one k-point. The others are averaged in, and the mean is unsound if they are the majority.", "By our own rule, a cell is partly crystallised if its cations' strongest Bragg peak is over half a perfect crystal's. Glassy ones have 0.15 to 0.4 of it, and some lie between.", "The hybrid's gaps of these glasses can miss those of real films by about 2 eV either way. Silica's is 9.9 eV against a measured 8.9 (Afanas'ev and Stesmans, 2000)."], "this_stack": {"electron_barrier_ev": 3.666, "hole_barrier_ev": 3.696, "r2scan_gap_at_one_k_point_ev": 0.754}, "mean_of_all_stacks": {"electron_barrier_ev": 3.503, "hole_barrier_ev": 3.859, "percent_with_a_gap": 100.0}, "partly_crystallised": false, "strongest_bragg_peak_of_the_cations": 0.204, "mean_atom_of_the_channel_faces": {"bonds_to_insulator_anions": 2.0, "bonds_to_insulator_cations": 0.0, "bonds_along_the_face": 0.0, "share_with_under_four_bonds": 0.0}, "largest_force_left_ev_angstrom": 0.086, "quench_ps": 13.8, "structure_from_learned_potential": {"lattice_angstrom": [[11.361, 0.0, 0.0], [0.0, 11.361, 0.0], [0.0, 0.0, 33.265]], "sites_fractional": [["Ge", 0.0261, 0.0166, 0.4261], ["Ge", 0.2476, 0.2119, 0.4336], ["Ge", 0.9983, 0.4753, 0.4281], ["Ge", 0.2864, 0.7589, 0.4253], ["Ge", 0.4798, 0.9879, 0.4232], ["Ge", 0.7701, 0.2745, 0.4286], ["Ge", 0.5244, 0.5286, 0.4253], ["Ge", 0.7349, 0.7454, 0.4293], ["Ge", 0.1421, 0.3665, 0.3885], ["Ge", 0.372, 0.126, 0.3816], ["Ge", 0.1334, 0.8711, 0.3863], ["Ge", 0.388, 0.6278, 0.3797], ["Ge", 0.6259, 0.3761, 0.3863], ["Ge", 0.882, 0.1303, 0.3863], ["Ge", 0.6305, 0.8784, 0.3834], ["Ge", 0.8851, 0.6304, 0.3896], ["Ge", 0.0063, 0.2536, 0.343], ["Ge", 0.2492, 0.9962, 0.341], ["Ge", 0.0034, 0.7515, 0.3438], ["Ge", 0.2536, 0.4993, 0.343], ["Ge", 0.5025, 0.2532, 0.3426], ["Ge", 0.7558, 0.0063, 0.343], ["Ge", 0.5062, 0.7572, 0.3394], ["Ge", 0.7541, 0.5047, 0.3444], ["Ge", 0.125, 0.125, 0.2988], ["Ge", 0.375, 0.375, 0.2988], ["Ge", 0.125, 0.625, 0.2988], ["Ge", 0.375, 0.875, 0.2988], ["Ge", 0.625, 0.125, 0.2988], ["Ge", 0.875, 0.375, 0.2988], ["Ge", 0.625, 0.625, 0.2988], ["Ge", 0.875, 0.875, 0.2988], ["Ge", 0.0, 0.0, 0.2561], ["Ge", 0.25, 0.25, 0.2561], ["Ge", 0.0, 0.5, 0.2561], ["Ge", 0.25, 0.75, 0.2561], ["Ge", 0.5, 0.0, 0.2561], ["Ge", 0.75, 0.25, 0.2561], ["Ge", 0.5, 0.5, 0.2561], ["Ge", 0.75, 0.75, 0.2561], ["Ge", 0.125, 0.375, 0.2135], ["Ge", 0.375, 0.125, 0.2135], ["Ge", 0.125, 0.875, 0.2135], ["Ge", 0.375, 0.625, 0.2135], ["Ge", 0.625, 0.375, 0.2135], ["Ge", 0.875, 0.125, 0.2135], ["Ge", 0.625, 0.875, 0.2135], ["Ge", 0.875, 0.625, 0.2135], ["Ge", 0.0, 0.25, 0.1708], ["Ge", 0.25, 0.0, 0.1708], ["Ge", 0.0, 0.75, 0.1708], ["Ge", 0.25, 0.5, 0.1708], ["Ge", 0.5, 0.25, 0.1708], ["Ge", 0.75, 0.0, 0.1708], ["Ge", 0.5, 0.75, 0.1708], ["Ge", 0.75, 0.5, 0.1708], ["Ge", 0.125, 0.125, 0.1281], ["Ge", 0.375, 0.375, 0.1281], ["Ge", 0.125, 0.625, 0.1281], ["Ge", 0.375, 0.875, 0.1281], ["Ge", 0.625, 0.125, 0.1281], ["Ge", 0.875, 0.375, 0.1281], ["Ge", 0.625, 0.625, 0.1281], ["Ge", 0.875, 0.875, 0.1281], ["Ge", 0.9899, 0.0096, 0.0877], ["Ge", 0.2525, 0.2481, 0.0832], ["Ge", 0.0013, 0.5034, 0.0833], ["Ge", 0.2457, 0.7504, 0.0863], ["Ge", 0.5043, 0.9956, 0.0829], ["Ge", 0.7486, 0.2526, 0.0841], ["Ge", 0.495, 0.5082, 0.0866], ["Ge", 0.7443, 0.7516, 0.0823], ["Ge", 0.126, 0.3759, 0.0404], ["Ge", 0.3812, 0.1186, 0.04], ["Ge", 0.1179, 0.8845, 0.0506], ["Ge", 0.3572, 0.6155, 0.0435], ["Ge", 0.6269, 0.3923, 0.0462], ["Ge", 0.8683, 0.1229, 0.0398], ["Ge", 0.6076, 0.8624, 0.0345], ["Ge", 0.8779, 0.632, 0.0407], ["Ge", 0.0173, 0.2332, 0.0006], ["Ge", 0.219, 0.014, 0.0039], ["Ge", 0.9951, 0.778, 0.0039], ["Ge", 0.2816, 0.4621, 0.9954], ["Ge", 0.5014, 0.2709, 0.0064], ["Ge", 0.7734, 0.9628, 0.9974], ["Ge", 0.4448, 0.7424, 0.9936], ["Ge", 0.7565, 0.5024, 0.9992], ["O", 0.7111, 0.2458, 0.4766], ["O", 0.4837, 0.089, 0.9344], ["O", 0.7006, 0.9521, 0.7052], ["Hf", 0.2767, 0.5202, 0.7821], ["Si", 0.3829, 0.5887, 0.5871], ["O", 0.9098, 0.089, 0.9041], ["Si", 0.0389, 0.4755, 0.8775], ["O", 0.1698, 0.5275, 0.8756], ["O", 0.8696, 0.1221, 0.5142], ["O", 0.8378, 0.8137, 0.6677], ["Si", 0.3989, 0.8059, 0.794], ["Si", 0.5148, 0.5159, 0.8613], ["Si", 0.4064, 0.9257, 0.7059], ["O", 0.053, 0.6417, 0.62], ["O", 0.5395, 0.2842, 0.608], ["O", 0.3018, 0.885, 0.8175], ["Hf", 0.0077, 0.1658, 0.8616], ["O", 0.1254, 0.2055, 0.7246], ["O", 0.1726, 0.9497, 0.9586], ["O", 0.8393, 0.203, 0.8315], ["O", 0.7735, 0.9377, 0.8643], ["O", 0.2939, 0.0341, 0.5205], ["O", 0.0176, 0.9733, 0.8422], ["O", 0.511, 0.7142, 0.4974], ["Si", 0.2803, 0.4761, 0.9015], ["O", 0.7642, 0.4278, 0.7226], ["O", 0.2839, 0.9842, 0.5987], ["O", 0.3318, 0.7863, 0.9602], ["O", 0.1107, 0.1576, 0.6364], ["O", 0.8797, 0.3795, 0.4401], ["O", 0.3212, 0.9729, 0.8964], ["O", 0.1011, 0.7286, 0.9691], ["O", 0.8398, 0.5761, 0.7809], ["O", 0.2598, 0.9354, 0.6949], ["O", 0.5957, 0.6224, 0.8844], ["O", 0.0206, 0.1672, 0.7944], ["Si", 0.3999, 0.6274, 0.4953], ["O", 0.3169, 0.3935, 0.8184], ["Hf", 0.7243, 0.5781, 0.6854], ["O", 0.621, 0.2311, 0.9717], ["O", 0.1188, 0.436, 0.656], ["O", 0.1096, 0.533, 0.7673], ["O", 0.6796, 0.1501, 0.8928], ["O", 0.6766, 0.4524, 0.6439], ["O", 0.3484, 0.2161, 0.4761], ["O", 0.9008, 0.2933, 0.6764], ["O", 0.5246, 0.7952, 0.8172], ["Hf", 0.6363, 0.8071, 0.8635], ["Si", 0.1265, 0.5147, 0.616], ["O", 0.4575, 0.41, 0.6661], ["Hf", 0.6151, 0.0696, 0.6733], ["O", 0.858, 0.3571, 0.5282], ["O", 0.5709, 0.5229, 0.7244], ["O", 0.4592, 0.0554, 0.6993], ["O", 0.2569, 0.5212, 0.9478], ["Si", 0.8404, 0.5956, 0.8299], ["Hf", 0.665, 0.48, 0.7772], ["O", 0.6013, 0.0731, 0.6133], ["Hf", 0.0697, 0.2804, 0.6747], ["O", 0.4438, 0.5092, 0.4705], ["O", 0.6153, 0.6751, 0.65], ["O", 0.8775, 0.8253, 0.7477], ["Si", 0.482, 0.7176, 0.6524], ["Si", 0.58, 0.176, 0.58], ["O", 0.9684, 0.6392, 0.539], ["O", 0.5226, 0.6426, 0.963], ["Si", 0.1405, 0.1379, 0.7668], ["Si", 0.1341, 0.9078, 0.7215], ["O", 0.062, 0.4883, 0.4758], ["O", 0.2518, 0.1718, 0.792], ["O", 0.9619, 0.5668, 0.8511], ["Si", 0.5484, 0.4128, 0.628], ["O", 0.5006, 0.0323, 0.4778], ["Hf", 0.9978, 0.759, 0.6668], ["Si", 0.4026, 0.1157, 0.506], ["O", 0.3901, 0.5466, 0.8817], ["O", 0.8449, 0.2314, 0.7486], ["O", 0.9207, 0.6184, 0.6966], ["O", 0.5587, 0.3874, 0.876], ["O", 0.68, 0.7794, 0.9238], ["Hf", 0.9912, 0.6517, 0.7554], ["O", 0.1741, 0.1229, 0.8659], ["O", 0.7278, 0.833, 0.4737], ["Si", 0.8739, 0.1544, 0.7866], ["Hf", 0.1922, 0.9325, 0.8591], ["O", 0.8557, 0.3907, 0.9839], ["O", 0.0784, 0.4421, 0.5774], ["O", 0.4421, 0.8902, 0.5496], ["Si", 0.7866, 0.2366, 0.5194], ["O", 0.2843, 0.6828, 0.4717], ["O", 0.6847, 0.2169, 0.6912], ["O", 0.6501, 0.6152, 0.4372], ["Si", 0.7933, 0.2937, 0.7084], ["O", 0.1317, 0.116, 0.4485], ["O", 0.6979, 0.7157, 0.7227], ["Si", 0.7821, 0.0403, 0.8973], ["O", 0.4181, 0.7131, 0.6083], ["Hf", 0.8991, 0.8768, 0.8117], ["O", 0.4907, 0.4997, 0.5943], ["Hf", 0.1653, 0.9969, 0.6401], ["O", 0.8379, 0.0208, 0.7835], ["Si", 0.3071, 0.9284, 0.5544], ["O", 0.1669, 0.8019, 0.898], ["O", 0.987, 0.4801, 0.9233], ["O", 0.4408, 0.1424, 0.858], ["O", 0.3541, 0.5945, 0.5397], ["O", 0.5465, 0.9425, 0.8807], ["Si", 0.1967, 0.8127, 0.9449], ["O", 0.7198, 0.0247, 0.9459], ["O", 0.0198, 0.7569, 0.8017], ["Hf", 0.5646, 0.8757, 0.5094], ["O", 0.8134, 0.3382, 0.9046], ["Hf", 0.986, 0.4737, 0.5289], ["O", 0.466, 0.8512, 0.6697], ["O", 0.2882, 0.3361, 0.8981], ["O", 0.725, 0.5541, 0.9498], ["O", 0.3392, 0.6795, 0.7865], ["Hf", 0.3033, 0.2424, 0.8466], ["O", 0.4798, 0.1554, 0.5444], ["O", 0.0739, 0.8601, 0.6193], ["O", 0.0436, 0.9464, 0.6866], ["O", 0.7479, 0.4913, 0.8399], ["O", 0.4066, 0.633, 0.6827], ["O", 0.2616, 0.5486, 0.6079], ["O", 0.6576, 0.3239, 0.7971], ["O", 0.1095, 0.7655, 0.7203], ["O", 0.1481, 0.1499, 0.9995], ["Hf", 0.8478, 0.9504, 0.5107], ["O", 0.7931, 0.731, 0.8368], ["O", 0.2121, 0.8245, 0.5462], ["O", 0.4018, 0.3675, 0.9827], ["O", 0.4168, 0.8702, 0.7496], ["Hf", 0.7087, 0.3199, 0.8562], ["O", 0.9975, 0.2613, 0.9488], ["O", 0.3446, 0.4613, 0.7323], ["Si", 0.6327, 0.6499, 0.9324], ["Si", 0.7745, 0.8318, 0.7127], ["O", 0.8902, 0.8745, 0.9792], ["O", 0.3843, 0.8746, 0.4398], ["Si", 0.9076, 0.3703, 0.9383], ["O", 0.9502, 0.9341, 0.461], ["O", 0.9523, 0.8862, 0.5501], ["Si", 0.4428, 0.5057, 0.7018], ["O", 0.6937, 0.9391, 0.5393], ["O", 0.0366, 0.3395, 0.8623], ["O", 0.5312, 0.5356, 0.8134], ["Si", 0.4434, 0.0344, 0.8896], ["Hf", 0.0601, 0.7664, 0.5663], ["O", 0.697, 0.214, 0.556], ["Si", 0.6157, 0.1329, 0.9377], ["O", 0.1333, 0.992, 0.7598]]}, "structure_after_r2scan": {"lattice_angstrom": [[11.361, 0.0, 0.0], [0.0, 11.361, 0.0], [0.0, 0.0, 33.265]], "sites_fractional": [["Ge", 0.0191, 0.012, 0.4256], ["Ge", 0.2371, 0.2095, 0.432], ["Ge", 0.9918, 0.4714, 0.4271], ["Ge", 0.2908, 0.757, 0.4256], ["Ge", 0.4775, 0.9874, 0.4222], ["Ge", 0.7663, 0.2704, 0.4266], ["Ge", 0.5194, 0.5224, 0.4242], ["Ge", 0.7266, 0.7393, 0.4264], ["Ge", 0.1368, 0.3668, 0.3879], ["Ge", 0.3663, 0.1232, 0.3816], ["Ge", 0.1341, 0.87, 0.3878], ["Ge", 0.3853, 0.625, 0.3793], ["Ge", 0.6222, 0.3718, 0.3856], ["Ge", 0.8802, 0.1272, 0.3856], ["Ge", 0.6288, 0.8797, 0.3824], ["Ge", 0.883, 0.629, 0.3896], ["Ge", 0.0044, 0.2516, 0.3423], ["Ge", 0.2468, 0.993, 0.3406], ["Ge", 0.0035, 0.7503, 0.3437], ["Ge", 0.2512, 0.4975, 0.3421], ["Ge", 0.4993, 0.2499, 0.3418], ["Ge", 0.7552, 0.0054, 0.3415], ["Ge", 0.5036, 0.7559, 0.3391], ["Ge", 0.7522, 0.5027, 0.3442], ["Ge", 0.125, 0.125, 0.2988], ["Ge", 0.375, 0.375, 0.2988], ["Ge", 0.125, 0.625, 0.2988], ["Ge", 0.375, 0.875, 0.2988], ["Ge", 0.625, 0.125, 0.2988], ["Ge", 0.875, 0.375, 0.2988], ["Ge", 0.625, 0.625, 0.2988], ["Ge", 0.875, 0.875, 0.2988], ["Ge", 0.0, 0.0, 0.2561], ["Ge", 0.25, 0.25, 0.2561], ["Ge", 0.0, 0.5, 0.2561], ["Ge", 0.25, 0.75, 0.2561], ["Ge", 0.5, 0.0, 0.2561], ["Ge", 0.75, 0.25, 0.2561], ["Ge", 0.5, 0.5, 0.2561], ["Ge", 0.75, 0.75, 0.2561], ["Ge", 0.125, 0.375, 0.2135], ["Ge", 0.375, 0.125, 0.2135], ["Ge", 0.125, 0.875, 0.2135], ["Ge", 0.375, 0.625, 0.2135], ["Ge", 0.625, 0.375, 0.2135], ["Ge", 0.875, 0.125, 0.2135], ["Ge", 0.625, 0.875, 0.2135], ["Ge", 0.875, 0.625, 0.2135], ["Ge", 0.0, 0.25, 0.1708], ["Ge", 0.25, 0.0, 0.1708], ["Ge", 0.0, 0.75, 0.1708], ["Ge", 0.25, 0.5, 0.1708], ["Ge", 0.5, 0.25, 0.1708], ["Ge", 0.75, 0.0, 0.1708], ["Ge", 0.5, 0.75, 0.1708], ["Ge", 0.75, 0.5, 0.1708], ["Ge", 0.125, 0.125, 0.1281], ["Ge", 0.375, 0.375, 0.1281], ["Ge", 0.125, 0.625, 0.1281], ["Ge", 0.375, 0.875, 0.1281], ["Ge", 0.625, 0.125, 0.1281], ["Ge", 0.875, 0.375, 0.1281], ["Ge", 0.625, 0.625, 0.1281], ["Ge", 0.875, 0.875, 0.1281], ["Ge", 0.9891, 0.0097, 0.0876], ["Ge", 0.2509, 0.2481, 0.0834], ["Ge", 0.0007, 0.5027, 0.0837], ["Ge", 0.2451, 0.7499, 0.0866], ["Ge", 0.5031, 0.996, 0.0832], ["Ge", 0.7485, 0.2529, 0.084], ["Ge", 0.4948, 0.5076, 0.0867], ["Ge", 0.7428, 0.7513, 0.0825], ["Ge", 0.1231, 0.3744, 0.0401], ["Ge", 0.3778, 0.1168, 0.0401], ["Ge", 0.1168, 0.8833, 0.0504], ["Ge", 0.3541, 0.6126, 0.0436], ["Ge", 0.6244, 0.3906, 0.0454], ["Ge", 0.867, 0.1233, 0.0389], ["Ge", 0.6043, 0.8615, 0.0342], ["Ge", 0.8751, 0.6299, 0.041], ["Ge", 0.0171, 0.2298, 0.0001], ["Ge", 0.2153, 0.0133, 0.0035], ["Ge", 0.9909, 0.777, 0.0049], ["Ge", 0.2778, 0.4596, 0.9953], ["Ge", 0.4958, 0.2689, 0.0069], ["Ge", 0.7699, 0.9619, 0.9982], ["Ge", 0.441, 0.7371, 0.9939], ["Ge", 0.7533, 0.5014, 0.9989], ["O", 0.7032, 0.2387, 0.4739], ["O", 0.474, 0.0822, 0.9339], ["O", 0.6911, 0.9475, 0.7022], ["Hf", 0.2621, 0.5113, 0.78], ["Si", 0.3736, 0.579, 0.5862], ["O", 0.898, 0.0818, 0.9031], ["Si", 0.0268, 0.4675, 0.8761], ["O", 0.1575, 0.5202, 0.8752], ["O", 0.8554, 0.1103, 0.5126], ["O", 0.8269, 0.8052, 0.6652], ["Si", 0.3848, 0.7966, 0.793], ["Si", 0.5031, 0.5083, 0.8613], ["Si", 0.3918, 0.9178, 0.7048], ["O", 0.0472, 0.6298, 0.618], ["O", 0.5312, 0.2813, 0.606], ["O", 0.2884, 0.8753, 0.8172], ["Hf", 0.994, 0.1576, 0.8599], ["O", 0.1098, 0.1944, 0.7225], ["O", 0.1675, 0.9456, 0.9588], ["O", 0.8257, 0.1951, 0.8303], ["O", 0.7611, 0.9297, 0.8639], ["O", 0.2791, 0.0289, 0.5164], ["O", 0.0053, 0.9632, 0.8414], ["O", 0.5099, 0.696, 0.4995], ["Si", 0.2679, 0.4677, 0.9009], ["O", 0.75, 0.4189, 0.7219], ["O", 0.2653, 0.9758, 0.5945], ["O", 0.3261, 0.7831, 0.9617], ["O", 0.0921, 0.146, 0.634], ["O", 0.8699, 0.3803, 0.4387], ["O", 0.31, 0.9701, 0.8954], ["O", 0.0952, 0.7252, 0.9699], ["O", 0.8259, 0.5693, 0.7798], ["O", 0.246, 0.9264, 0.6922], ["O", 0.5842, 0.615, 0.8844], ["O", 0.0046, 0.1558, 0.7923], ["Si", 0.3946, 0.6156, 0.4952], ["O", 0.3004, 0.3854, 0.8168], ["Hf", 0.7131, 0.572, 0.6844], ["O", 0.6125, 0.2232, 0.9719], ["O", 0.1044, 0.423, 0.6542], ["O", 0.0952, 0.5243, 0.7649], ["O", 0.668, 0.1423, 0.8925], ["O", 0.6709, 0.4465, 0.6424], ["O", 0.3359, 0.2149, 0.4748], ["O", 0.8843, 0.2819, 0.6754], ["O", 0.5109, 0.7875, 0.816], ["Hf", 0.6228, 0.8011, 0.8626], ["Si", 0.1195, 0.502, 0.6143], ["O", 0.4517, 0.4076, 0.6646], ["Hf", 0.5989, 0.0627, 0.6718], ["O", 0.8478, 0.3443, 0.5271], ["O", 0.5588, 0.519, 0.724], ["O", 0.4451, 0.0479, 0.6993], ["O", 0.2461, 0.5129, 0.9474], ["Si", 0.828, 0.5877, 0.8288], ["Hf", 0.6517, 0.4726, 0.7766], ["O", 0.583, 0.0673, 0.612], ["Hf", 0.0528, 0.268, 0.6725], ["O", 0.436, 0.4995, 0.4688], ["O", 0.6011, 0.6668, 0.6493], ["O", 0.8676, 0.8206, 0.7453], ["Si", 0.4683, 0.7107, 0.6514], ["Si", 0.5646, 0.17, 0.5783], ["O", 0.9547, 0.6236, 0.5376], ["O", 0.5142, 0.6345, 0.963], ["Si", 0.1249, 0.1267, 0.7648], ["Si", 0.1204, 0.8975, 0.7186], ["O", 0.0563, 0.477, 0.4751], ["O", 0.2352, 0.1602, 0.7908], ["O", 0.9503, 0.5586, 0.8495], ["Si", 0.5424, 0.4087, 0.6264], ["O", 0.4903, 0.0335, 0.4765], ["Hf", 0.986, 0.7483, 0.664], ["Si", 0.3892, 0.1127, 0.5042], ["O", 0.3781, 0.5384, 0.8815], ["O", 0.826, 0.2199, 0.7473], ["O", 0.9068, 0.6095, 0.6946], ["O", 0.5481, 0.3807, 0.8765], ["O", 0.6646, 0.7763, 0.923], ["Hf", 0.9772, 0.6432, 0.7532], ["O", 0.16, 0.1153, 0.8649], ["O", 0.7152, 0.8283, 0.4702], ["Si", 0.8575, 0.1444, 0.7854], ["Hf", 0.1806, 0.9245, 0.859], ["O", 0.848, 0.3869, 0.9833], ["O", 0.0739, 0.4308, 0.575], ["O", 0.422, 0.8796, 0.5445], ["Si", 0.7741, 0.2259, 0.5174], ["O", 0.2831, 0.6787, 0.4714], ["O", 0.6662, 0.2109, 0.6897], ["O", 0.6461, 0.6079, 0.4351], ["Si", 0.7765, 0.2849, 0.7072], ["O", 0.1195, 0.1172, 0.4475], ["O", 0.6873, 0.7116, 0.7209], ["Si", 0.7702, 0.0323, 0.897], ["O", 0.4026, 0.7053, 0.6076], ["Hf", 0.8866, 0.8679, 0.8106], ["O", 0.4872, 0.4971, 0.5927], ["Hf", 0.149, 0.9865, 0.6367], ["O", 0.82, 0.011, 0.7835], ["Si", 0.2885, 0.9216, 0.5499], ["O", 0.161, 0.7958, 0.8987], ["O", 0.9755, 0.4725, 0.9219], ["O", 0.4294, 0.1397, 0.8575], ["O", 0.3422, 0.5829, 0.5388], ["O", 0.5339, 0.9378, 0.879], ["Si", 0.1913, 0.8084, 0.9456], ["O", 0.7108, 0.0177, 0.9459], ["O", 0.0048, 0.7464, 0.8001], ["Hf", 0.5478, 0.8644, 0.5055], ["O", 0.8026, 0.329, 0.9045], ["Hf", 0.9769, 0.4595, 0.5276], ["O", 0.454, 0.845, 0.6686], ["O", 0.2748, 0.3276, 0.8968], ["O", 0.7204, 0.5551, 0.9498], ["O", 0.3251, 0.6699, 0.7857], ["Hf", 0.2885, 0.2341, 0.845], ["O", 0.46, 0.1509, 0.5442], ["O", 0.0578, 0.8496, 0.616], ["O", 0.0301, 0.9352, 0.6836], ["O", 0.7371, 0.4827, 0.8394], ["O", 0.3929, 0.628, 0.6823], ["O", 0.2571, 0.5304, 0.6083], ["O", 0.6443, 0.3173, 0.797], ["O", 0.0959, 0.7552, 0.7178], ["O", 0.1495, 0.1505, 0.9965], ["Hf", 0.83, 0.9395, 0.5081], ["O", 0.7797, 0.7227, 0.8359], ["O", 0.1911, 0.8198, 0.5416], ["O", 0.3952, 0.3629, 0.9824], ["O", 0.3993, 0.861, 0.7484], ["Hf", 0.6962, 0.3119, 0.8557], ["O", 0.9889, 0.2552, 0.9485], ["O", 0.3338, 0.4536, 0.7308], ["Si", 0.6231, 0.6451, 0.9319], ["Si", 0.7645, 0.8267, 0.7102], ["O", 0.8843, 0.8713, 0.9801], ["O", 0.4054, 0.858, 0.4408], ["Si", 0.8975, 0.3627, 0.9378], ["O", 0.9391, 0.9286, 0.4593], ["O", 0.9301, 0.8687, 0.5476], ["Si", 0.4322, 0.5008, 0.7007], ["O", 0.6742, 0.929, 0.5361], ["O", 0.0246, 0.3317, 0.8605], ["O", 0.5192, 0.5278, 0.8135], ["Si", 0.4327, 0.0309, 0.8888], ["Hf", 0.0438, 0.7552, 0.5633], ["O", 0.6805, 0.2024, 0.5529], ["Si", 0.6061, 0.1254, 0.9378], ["O", 0.1176, 0.9811, 0.7572]]}, "definitions": "The barrier for holes is the channel's valence edge less the insulator's, and that for electrons is the insulator's conduction edge less the channel's. By our own rule, the glass's valence edge passes over one filled level for every 20 anions, which in oxides usually puts it 0.2 to 0.7 eV under the highest, and with nitrogen can put it further. Its conduction edge passes over up to as many empty levels that are spread over fewer than ten atoms.", "run_times": ["r²SCAN and HSE06 on the channel's crystal in our DFT code (8 atoms): 44 s on 16 vCPUs (Intel Xeon).", "melt, quench and vibrations of the glass with PET-MAD, 6 runs (105 atoms): 2,410 to 2,754 s each on 4 vCPUs (AMD EPYC).", "r²SCAN relaxation of the glass in our DFT code, 6 runs (105 atoms): 123 to 707 s each on 16 vCPUs (AMD EPYC, Intel Xeon).", "levels of the glass in our DFT code, once with HSE06 and twice with dielectric-dependent PBE0, 6 runs (105 atoms): 325 to 522 s each on 16 vCPUs (AMD EPYC).", "melt and quench of the insulator on the channel with PET-MAD, 10 runs (239 atoms): 685 to 4,599 s each on 16 vCPUs (AMD EPYC, Intel Xeon).", "r²SCAN relaxation of the stack in our DFT code, 10 runs (239 atoms): 248 to 460 s each on 16 vCPUs (AMD EPYC, Intel Xeon)."]}